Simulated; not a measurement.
{"formula": "Cs2MgMnCl6", "space_group": "Fm-3m", "property": "altermagnetism and spin splitting", "method": {"name": "r²SCAN+U+rVV10 (U = 1.7 eV on Mn)", "program": "dft", "known_error": "Its classing of a given order agreed with a second analysis for all 137 antiferromagnets in our tests, so it is as sure as the calculated order and structure."}, "notes": ["The remaining notes are on the crystal's structure and ground state.", "In our tests on five chlorides and bromides, the gap in r²SCAN with a U was up to 1.5 eV too narrow.", "r²SCAN+U+rVV10 can choose the wrong magnetic order, or give one to a crystal that really has none."], "values": {"is_altermagnet": false, "largest_spin_moment_within_a_sphere_μB": 4.51}, "structure": {"cell": {"a": 10.13}, "sites": [["Cs", "8c", 0.25, 0.25, 0.25], ["Mg", "4a", 0, 0, 0], ["Mn", "4b", 0.5, 0.5, 0.5], ["Cl", "24e", 0.2485, 0, 0]], "relaxed_in": "r²SCAN+U+rVV10 (U = 1.7 eV on Mn)", "starting_structure": "a calculated one from the Alexandria database"}, "ground_state": {"method": "r²SCAN+U+rVV10", "program": "dft", "energy_above_hull_meV_per_atom": 11, "magnetic_order": "antiferromagnetic"}, "notes_on_the_results": {"notes": ["In the calculated order, spins are opposed in 2/3 of the Mn–Mn pairs at 7.16 Å and in none at 10.13 Å. The real crystal's pattern can be another.", "It isn't an altermagnet, since a translation takes one spin's atoms to the other's, which makes the two spins' bands the same at every k-point. None of the orders that were searched is one."]}}